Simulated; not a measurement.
{"formula": "Ca2Rh3CuGe4", "space_group": "P-4m2", "property": "orbital make-up of the electronic states", "method": {"name": "r²SCAN, with Löwdin's projections of the states", "program": "our DFT code", "known_error": "In our tests on 61 crystals, our DFT code and VASP agreed within 0.05 eV on a centre and 1 point on a share nine times in ten, but another choice of orbitals often changes a share by 10 to 60% of itself, and typically moves a centre by 0.1 eV, or by 0.3 for an early metal's d and 0.7 for a metal's p."}, "notes": ["Our DFT code projects the states on free atoms' orbitals, made orthogonal by Löwdin's method, and our own script averages over energy, so counts and shares are approximate.", "A shell's centre is the mean energy of the middle 80% of its filled states, over all its element's atoms, and its marks are the means around their 10% and 90% points. Its count includes its share of the bonds, so a formally empty shell has one too.", "Energies are from the Fermi level, and states are counted down to −12 eV, or −17 for Ge 4s and Ge 4p. A shell may have gaps between its marks, so its centre is a mean and needn't be a level. Weight in a distant band can pull a mark far out, and the centre too.", "Densities of states are of both spins, and are converged to about 5%, except beside narrow peaks and in dips. Those at the Fermi level are averaged over about 0.1 eV, so beside a steep edge they take in its tail.", "The rest of the states lies in shells that aren't named, such as most elements' outer s, or in no orbital, as between the atoms. Most metals' empty p shells aren't projected on, so their neighbours' counts and shares take in part of that weight.", "The empty d shell of Ca is projected on for the shares, and not for the counts.", "The d shell of Ca is wide enough to take in part of the neighbours' states, so its weight at the Fermi level can be too high."], "values": {"filled_shells": {"Rh 4d": {"electrons_per_atom": 8.5, "centre_eV": -2.82, "lower_mark_eV": -4.9, "upper_mark_eV": -1.1}, "Cu 3d": {"electrons_per_atom": 9.7, "centre_eV": -3.48, "lower_mark_eV": -4.4, "upper_mark_eV": -2.5}, "Ge 4s": {"electrons_per_atom": 1.5, "centre_eV": -9.17, "lower_mark_eV": -10.7, "upper_mark_eV": -4.2}, "Ge 4p": {"electrons_per_atom": 3.0, "centre_eV": -3.46, "lower_mark_eV": -5.9, "upper_mark_eV": -0.6}}, "states_at_the_fermi_level_per_eV_per_atom": 0.58, "mean_states_per_eV_per_atom_in_ranges_from_the_fermi_level": {"−1.5 to 0 eV": 0.5, "−0.3 to 0 eV": 0.56, "0 to 0.3 eV": 0.55, "0 to 1.5 eV": 0.43}, "shares_at_the_fermi_level_percent": {"Rh 4d": 37, "Ge 4p": 35, "Ca 3d": 15, "Ge 4s": 4, "Cu 3d": 3, "the rest": 7}, "states_at_the_fermi_level_per_eV_per_atom_of_its_element": {"Ca 3d": 0.43, "Rh 4d": 0.7, "Cu 3d": 0.15, "Ge 4s": 0.053, "Ge 4p": 0.5}}, "structure": {"cell": {"a": 4.226, "c": 9.985}, "sites": [["Ca", "2g", 0, 0.5, 0.2507], ["Rh", "1a", 0, 0, 0], ["Rh", "2g", 0, 0.5, 0.6285], ["Cu", "1b", 0.5, 0.5, 0], ["Ge", "1c", 0.5, 0.5, 0.5], ["Ge", "1d", 0, 0, 0.5], ["Ge", "2g", 0, 0.5, 0.8735]], "relaxed_in": "r²SCAN", "starting_structure": "a calculated one from the Alexandria database"}, "ground_state": {"method": "r²SCAN", "program": "our DFT code", "energy_above_hull_meV_per_atom": 117, "magnetic_order": "none"}, "notes_on_the_results": {"notes": ["Within 1.5 eV of the Fermi level the density of states, per eV and atom and averaged over about 0.1 eV, is highest (0.58) at the Fermi level. Within 1.5 eV of the Fermi level it is lowest (0.31) at +1.35 eV."]}, "run_times": {"this_property": ["Our DFT code, r²SCAN single point with density of states, 2 runs (10 atoms, 324 k-points, 1,792-point k-mesh for the density of states): 34 to 55 s each on 16 vCPUs (Intel Xeon).", "Of these, the runs added for the analysis of the shells (methods run: r²SCAN) used 15 vCPU-minutes.", "Of these, the runs added for the analysis of the Fermi level (methods run: r²SCAN) used 9.1 vCPU-minutes.", "A calculation may also rest on runs that weren't added for it."]}}